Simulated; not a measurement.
{"formula": "KCe(CO3)2", "space_group": "C2/c", "property": "magnetic ground state among collinear orders", "method": {"name": "r²SCAN+U (U = 1 eV on Ce)", "program": "dft", "known_error": "On oxides and halides of Ce and uranium we have tested it on only two measured magnets, which are too few to give its error."}, "notes": ["The moments are spins alone, and a site's is that within a sphere whose radius is about 0.4 of its atom's shortest bond.", "The electrons with a U may settle in several states, and this is the lowest that a search found in this cell. The moment on Ce is the spin alone, without the orbital moment, which opposes the spin and is usually larger.", "In our tests on UO₂, CeO₂ and CeF₃, the gap in r²SCAN+U was about 1 to 3 eV too narrow (against the measured gaps in Chen and Kaltsoyannis, J. Phys. Chem. C 126, 11426, 2022; Lukens et al., Chemical Science, 2023; and Itoh et al., Journal of Luminescence, 2009)."], "caution": "Some of these results are doubtful; see the notes after them.", "structure": {"cell": {"a": 8.666, "b": 9.926, "c": 7.073, "beta": 111.35}, "sites": [["K", "4e", 0, 0.1309, 0.25], ["Ce", "4e", 0, 0.6044, 0.25], ["C", "8f", 0.2369, 0.3827, 0.2695], ["O", "8f", 0.0946, 0.3855, 0.1187], ["O", "8f", 0.1717, 0.2215, 0.6994], ["O", "8f", 0.2234, 0.0145, 0.6138]], "relaxed_in": "r²SCAN+U (U = 1 eV on Ce)", "starting_structure": "a calculated one from the Alexandria database"}, "values": {"magnetic_order": "ferromagnetic", "kind_of_order_is_decided_in_this_method": false, "net_moment_μB_per_formula_unit": 1.0, "magnetisation_T": 0.082, "site_moments_μB": {"Ce": 0.95}}, "ground_state": {"method": "r²SCAN+U", "program": "dft", "energy_above_hull_meV_per_atom": 0}, "notes_on_the_results": {"notes": ["The lowest orders that were compared lie within 1 meV per magnetic atom of each other, so in this method the crystal would order only below about 10 K, if at all, unless other pairs of spins couple more strongly.", "The magnetic order is undecided, since the lowest states are too close to rank with confidence. One of them has opposed spins and no net moment, and the values are for another.", "This is the lowest state found from 11 collinear starts. With the full k-points, and relaxed only where that promised a gain, the best other state, in which the share of Ce–Ce pairs that are opposed is all at 4.10 Å and all at 5.34 Å, lies within 0.1 meV per Ce of it. The gap depends on the order: in r²SCAN+U and on the same k-points, another state, with opposed spins and no net moment, has a gap that is 0.05 eV wider."]}}